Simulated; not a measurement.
{"formula": "Sr2CrUO6", "space_group": "P2_1/c", "property": "magnetic ground state among collinear orders", "method": {"name": "r²SCAN+U (U = 1 eV on Cr and 1 eV on uranium)", "program": "dft", "known_error": "On oxides and halides with a U in our tests, it told rightly whether a magnet has a net moment or is an antiferromagnet in 158 of 184, missed measured ordered moments by 0.3 μB on average, and gave an order to 10 of 11 that really have none."}, "notes": ["The moments are spins alone, and a site's is that within a sphere whose radius is about 0.4 of its atom's shortest bond.", "The values with spin–orbit coupling rest on a further run, with no atom moved and the spins started along c. All the others leave it out. A small change in an actinide's spin doesn't show that the coupling matters little.", "The moments on uranium are the spins alone, without the orbital moment, which opposes the spin and is usually as large or larger. The real moments on uranium, and their order, may be quite different, or they may vanish.", "In our tests on oxides, the gap in r²SCAN with a U missed measured ones by 0.5 eV on average, and was about as often too wide as too narrow.", "With spin–orbit coupling a gap in r²SCAN+U is usually too narrow, so it needn't be nearer the real one than the gap without."], "caution": "Some of these results are doubtful; see the notes after them.", "values": {"magnetic_order": "antiferromagnetic", "kind_of_order_is_decided_in_this_method": false, "net_moment_μB_per_formula_unit": 0.0, "site_moments_μB": {"Cr": [2.44, -2.44], "U": [0.87, -0.87]}, "with_spin_orbit": {"sizes_of_spin_moments_μB": {"Cr": 2.44, "U": 0.81}}, "without_it_on_the_same_k_points": {"sizes_of_spin_moments_μB": {"Cr": 2.44, "U": 0.87}}, "list_of_orders": [{"order": "spins opposed in half of the Cr–U pairs at 4.08 Å, 2/3 of the Cr–Cr pairs at 5.76 Å and 2/3 of the U–U pairs at 5.76 Å", "energy_meV_per_magnetic_atom": -2.6}, {"order": "the ground state's order (spins opposed in 2/3 of the Cr–U pairs at 4.08 Å, 2/3 of the Cr–Cr pairs at 5.76 Å and 2/3 of the U–U pairs at 5.76 Å)", "energy_meV_per_magnetic_atom": -2.6}, {"order": "spins opposed in half of the Cr–U pairs at 4.08 Å, 2/3 of the Cr–Cr pairs at 5.76 Å and none of the U–U pairs at 5.76 Å", "energy_meV_per_magnetic_atom": -2.5}, {"order": "spins opposed in all of the Cr–U pairs at 4.08 Å, none of the Cr–Cr pairs at 5.76 Å and none of the U–U pairs at 5.76 Å", "energy_meV_per_magnetic_atom": -0.7}, {"order": "parallel spins", "energy_meV_per_magnetic_atom": 0}]}, "structure": {"cell": {"a": 5.769, "b": 5.766, "c": 9.954, "beta": 125.16}, "sites": [["Sr", "4e", 0.2427, 0.0251, 0.7485], ["Cr", "2a", 0, 0, 0], ["U", "2d", 0.5, 0, 0.5], ["O", "4e", 0.1767, 0.228, 0.4655], ["O", "4e", 0.235, 0.7125, 0.4645], ["O", "4e", 0.3079, 0.012, 0.2414]], "relaxed_in": "r²SCAN+U (U = 1 eV on Cr and 1 eV on uranium)", "starting_structure": "a calculated one from the Alexandria database"}, "ground_state": {"method": "r²SCAN+U", "program": "dft", "energy_above_hull_meV_per_atom": 0}, "notes_on_the_results": {"notes": ["By their coarse meshes of k-points, the list's energies can be several meV off.", "Learned potentials relaxed some other structures of this formula and put them higher, and DFT didn't calculate them, so one may still be lower.", "The magnetic order is undecided, since the lowest states are too close to rank with confidence. One of them has a net moment of 1.0 μB per formula unit, and the values are for another. Spins are opposed in 2/3 of the Cr–U pairs at 4.08 Å and in 2/3 of the Cr–Cr pairs at 5.76 Å. The spins form alternating (010) layers, 2.9 Å apart. The pairs that O bridges at over 140° are Cr–O–U at 4.08 Å (158 to 159°), 2/3 opposed.", "This is the lowest state found from 21 collinear starts. The list's distances and energies, per Cr or U atom, are from rougher runs with fewer k-points, on the structure relaxed from parallel spins. With the full k-points, and relaxed only where that promised a gain, this state lies 2.6 meV per Cr or U atom below parallel spins. Relaxing this order promised next to no gain, so its structure is the one to which the parallel start relaxed. The gap depends on the order: in r²SCAN+U and on the same k-points, another state, with a net moment of 1.0 μB per formula unit, has a gap that is 0.10 eV narrower. Started afresh on this state's own structure, with no atom moved, parallel spins lie 2.6 meV per Cr or U atom above it. The list leaves out further states, from −2.3 up.", "The electrons with a U may settle in several states, and this is the lowest that a search found in this cell."]}}